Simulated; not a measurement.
{"formula": "LiSrWF8", "space_group": "I-4", "property": "band gap and magnetic moments under pressure", "method": {"name": "r²SCAN+U (U = 3 eV on W), from cells of slightly less and more volume with the shape and atoms relaxed, at 0 K", "program": "dft", "known_error": "In our tests of r²SCAN on nine mostly stiff crystals without moments, the gap's dE/d ln V was on average 1.0 eV from the measured one and its dE/dP 7 meV per GPa, though a soft crystal's error per GPa can be many times that, and those tests say nothing of a magnet's slopes."}, "notes": ["The slopes leave out spin–orbit coupling, which can change them.", "The remaining notes are on the crystal's structure and ground state.", "The gap in r²SCAN+U may be too narrow, but a U on Mo or W can also open a gap in a crystal that is really a metal.", "The magnetic orders were compared without spin–orbit coupling, which is strong on W, and can change which is lowest.", "r²SCAN+U can choose the wrong magnetic order, or give one to a crystal that really has none.", "A U can give moments to a compound with one d electron that really has none, as it does the metal SrVO₃, and VO₂, whose ions really pair."], "caution": "Some of these results are doubtful; see the notes after them.", "values": {"gap_slope_with_pressure_meV_per_GPa": 3.9, "gap_slope_with_log_volume_eV": -0.2, "least_direct_gap_slope_with_log_volume_eV": -0.2, "log_moment_slope_with_log_volume": 0.03, "hydrostatic_bulk_modulus_GPa": 52.1}, "structure": {"cell": {"a": 5.095, "c": 11.152}, "sites": [["Li", "2a", 0, 0, 0], ["Sr", "2c", 0, 0.5, 0.25], ["W", "2b", 0, 0, 0.5], ["F", "8g", 0.1332, 0.1951, 0.6401], ["F", "8g", 0.1888, 0.7122, 0.0631]], "relaxed_in": "r²SCAN+U (U = 3 eV on W)", "starting_structure": "a calculated one, made by putting other elements into a structure from the Materials Project or the Crystallography Open Database and relaxing it with the learned potential PET-OMat"}, "ground_state": {"method": "r²SCAN+U", "program": "dft", "energy_above_hull_meV_per_atom": 11, "band_gap_eV": 3.38, "band_gap_with_spin_orbit_eV": 3.3, "magnetic_order": "ferromagnetic", "kind_of_order_is_decided_in_this_method": false}, "notes_on_the_results": {"notes": ["With 2% less and more volume (steps of 0.02 in ln V), and the shape and atoms relaxed, in the same magnetic order, the pressure changes by +1.09 and −0.99 GPa, which is a bulk modulus of 52.1 GPa. Each 1% of volume changes a by 0.40% and c by 0.20%.", "The r²SCAN+U gap changes by +4 meV when squeezed and by −5 meV when stretched, so dE/d ln V is −0.20 eV and dE/dP is 3.9 meV per GPa.", "The gap stays direct, so the least direct gap has nearly the same slope.", "The integral of the spin density's size, which is 0.10 μB per atom, changes by −0.06% when squeezed and by +0.06% when stretched, so d ln m/d ln V is 0.03. The net moment doesn't change.", "Its elastic constants didn't settle whether the structure is mechanically stable, and these results are for it with its symmetry kept.", "A slope of under 1 eV in the volume is within the method's error, so even its sign is unsure.", "The remaining notes are on the crystal's structure and ground state.", "The magnetic order is undecided, since the lowest states are too close to rank with confidence."]}, "run_times": {"this_property": ["r²SCAN+U relaxation in a fixed cell, 5 runs (11 atoms, 256 k-points, spin-polarised): from 13 s (2 steps) to 51 s (4 steps) on 16 vCPUs (Intel Xeon), summing to 2.3 min.", "r²SCAN+U single point with band energies, 3 runs (11 atoms, 256 k-points, bands at 25 k-points, spin-polarised): 9 to 15 s each on 16 vCPUs (Intel Xeon), summing to 35 s.", "Together these used 46 vCPU-minutes."]}}